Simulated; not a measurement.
{"formula": "LaCuOS", "space_group": "P4/nmm", "property": "point defect", "of": {"defect": "Mg on La's site"}, "method": {"name": "r²SCAN supercell at one k-point, searched from several starting structures in PBEsol, corrected for its size, and set against HSE06's band edges", "program": "VASP 6.6.1, with our DFT code for the band edges and the permittivity, and pydefect 0.10.1 for the correction", "known_error": "Twenty-four acceptors' levels were 0.26 eV from measured ones on average, and mostly too deep; formation energies were 0.5 eV off for Schottky and Frenkel pairs, nearly all in halides, and a like calculation of neutral oxygen vacancies was 0.8 eV off."}, "notes": ["Charges from +1 to −1 were calculated, in a supercell of 64 atoms whose images lie 11.3 Å apart. There, at one mean-value k-point, away from Γ, VASP relaxed eight defect structures with PBEsol, and then, with r²SCAN, the best at each charge that the defect held. A relaxation stops, often at its first step in the second functional, once it is predicted to gain under 4 meV more in the first or 8 meV in the second, and that gain is counted. One that runs out of steps may have up to 50 meV left. The size correction (after Kumagai and Oba) uses a static permittivity of 17 to 23 by axis.", "The remaining notes are on the crystal's structure and ground state.", "r²SCAN puts Cu's and Ag's filled d levels too high, so such a compound's gap is typically 0.6 to 1.1 eV too narrow, and can close."], "caution": "Some of these results are doubtful; see the notes after them.", "structure": {"origin_choice": 2, "cell": {"a": 3.98, "c": 8.536}, "sites": [["La", "2c", 0.25, 0.25, 0.3515], ["Cu", "2a", 0.75, 0.25, 0], ["O", "2b", 0.75, 0.25, 0.5], ["S", "2c", 0.25, 0.25, 0.8419]], "relaxed_in": "r²SCAN", "starting_structure": "a measured one from the Crystallography Open Database"}, "values": {"host_band_gap_eV": 2.89, "stable_charges": [0, -1], "transition_levels": [{"charges": "0/-1", "above_valence_band_eV": 0.04, "below_conduction_band_eV": 2.85, "kind": "shallow acceptor"}], "formation_energy_with_fermi_level_at_valence_band_top_eV": {"0": 1.67, "-1": 1.71}, "formation_energy_with_fermi_level_in_mid_gap_eV": 0.26, "growth_for_these_energies": {"favours_the_defect": "most", "chemical_potentials_from_elements_at_0_K_eV": {"Mg": -3.33, "La": -5.88}, "in_equilibrium_with": ["solid CuS from the Materials Project", "solid MgO from the Materials Project"]}}, "ground_state": {"method": "r²SCAN", "program": "our DFT code", "energy_above_hull_meV_per_atom": 0, "magnetic_order": "none"}, "notes_on_the_results": {"notes": ["Aligned by the mean electrostatic potential, HSE06's valence-band top lies 0.67 eV below r²SCAN's, and its conduction-band bottom 0.27 eV above r²SCAN's, whose gap is 1.96 eV with the supercell's settings. Unless it is said below, a deep level stays put while those edges move, so its depth changes by that edge's shift.", "The level (0/−1) is shallow: no deeper state of its hole was found by a search that began in PBEsol, and a hydrogen-like model with a calculated band mass of 1.2 free-electron masses binds it by roughly 0.04 eV.", "At a charge of −1, it has 4 O at 2.00 Å, where La had 4 O at 2.36 Å and 4 S at 3.26 Å (of which 4 S are now 3.80 Å away), and lies 0.9 Å off the site.", "Much of the conduction-band bottom lies on La, whose 4f levels r²SCAN misplaces, so the defect's levels are less sure than usual.", "With the Fermi level at the valence-band top, the formation energy is 4.16 eV at a charge of +1. By these runs that charge is never stable, and in a larger cell the defect may not keep it.", "O₂ is taken as no richer than at 1000 K and 1 bar, and all else is at 0 K. With the Fermi level less than 1.18 eV below the conduction-band bottom its energy is below zero, so it would form until it had pushed the Fermi level back.", "Only the nearest neighbours are listed, so longer bonds may be left out. HSE06 often makes so wide a gap too narrow, by a few tenths of an eV or, in the widest, by over 2 eV, so levels may lie further from one edge or both than is given, and one just inside the true gap may be missed. The edges' error also passes into the formation energies of charged states, and of those with a shallow or localised carrier."]}, "run_times": {"this_property": ["Our DFT code, r²SCAN single point (8 atoms, 64 k-points): 6 s on 4 vCPUs (AMD EPYC).", "Our DFT code, HSE06 single point (8 atoms, 64 k-points): 16 s on 16 vCPUs (AMD EPYC).", "Our DFT code, r²SCAN single point with band energies (8 atoms, 128 k-points, bands at 4 k-points): 6 s on 4 vCPUs (AMD EPYC).", "Our DFT code, r²SCAN DFPT Γ-point phonons, permittivity and Born charges with their ground state (8 atoms, 100 k-points, further k-points of its own for the field's response): 33 s on 16 vCPUs (AMD EPYC).", "pydefect, finite-size charge corrections, 7 runs: 2 to 3 s each on 4 vCPUs (AMD EPYC), summing to 17 s.", "Its runs, timed or not, include those on the perfect crystal, and any on an element, but not those behind its hull of competing phases."]}}